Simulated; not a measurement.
{"step": "Ru(PhEt)(chd)* → Ru(cyclo[CH2CHCHCHCHCH])(PhEt)* + H*", "covered_by": "H*, 8 in the cell, or 5.0 a nm²", "abbreviations": {"PhEt": "ethylbenzene, C8H10", "chd": "1,3-cyclohexadiene, C6H8"}, "face": "Ru(0001)", "about": "Part of a network of reactions for the thermal atomic layer deposition of Ru on itself. The slab was cut from the crystal at rev-vdW-DF2's lattice (a = 2.711, c = 4.276 Å), and is 6.4 Å thick, with its lowest 50% of atoms held. In rev-vdW-DF2's tests of this slab with Cl, CO and an adatom, a finer k-mesh than the energies' moved an energy of adsorption by up to 0.01 eV (0.5%), a wider cell (where the site was the same) by 0.01 eV (0.6%), and more held layers by 0.07 eV (3.3%), where the percentages are of those energies' mean size.", "method": "Plane-wave PAW DFT in our DFT code. rev-vdW-DF2 made the structures and vibrations, from starts that learned potentials proposed, and r²SCAN+rVV10, optB88-vdW and RPBE are single points on those structures. optB88-vdW is close kin to rev-vdW-DF2, so their agreement shows little. RPBE has no dispersion, so it binds large fragments too weakly, to the slab and to each other. A star marks what is adsorbed. Energies are electronic, with no zero-point energy unless they say so. PET-MAD ran with D3 dispersion. The slab is Ru100, with its lowest 50 atoms held, in a cell of 1.59 nm² by 27.5 Å, with a dipole correction. Its k-mesh is 2×2 shifted for structures and 3×3 shifted for energies, which are extrapolated from a Gaussian smearing of 0.2 eV. Each energy had a search for lower electronic states. rev-vdW-DF2's also tested for a magnet, and the other methods have spin only where it found one. In a bond or a structure the slab's atoms are marked (s) and the layer's (l), and z is from the slab's highest atom under the layer alone. Atoms count as bonded within 1.22 times the sum of their covalent radii plus 0.1 Å, and hollows of different stacking aren't told apart. Wavenumbers are with the slab held still, so by the reduced mass the stretch of a bond to one of its atoms is too low, by up to about half where that atom is much the lighter. The layer is held still too, so the stretch of a heavy atom's bond to one of its light atoms can be several times too low. The layer's copies are spectators, and whatever the equation names is added to them. Every structure has that same count, which stay whole on the slab but are arranged anew, and its energy is taken against the layer alone, as its own search arranged it, which needn't be the lowest way. What is added can squeeze the spectators into the rest of a small cell, which can cost more than on a wide face at this coverage. Only a metal atom that is added, bare or in a complex, may bond to spectators, and not if one of its ligands is their like. Any other bond to one counts as another species, and so as another step. Whether such a layer would form, or last at a process's temperature, isn't tested here. Each reactant and product is at its lowest found, in a cell of its own with the whole layer. But Ru(PhEt)(chd)* was sought by landing the free molecule, so a lower form may lie behind a barrier. A path may pass through such a form, and the values still count from the given one.", "the_layer_alone_in_rev-vdW-DF2": {"copies_by_their_bonds": {"H to 3 Ru": 8}}, "search": "The learned potential PET-MAD began 18 scans and 40 guesses with the bonds half made, tried tops in 64 further arrangements of the spectators, and refined the lowest. DFT tried 3 of its lowest paths, and a lower one may exist. Moves between sites, of the spectators too, are taken to be faster than the step.", "known_errors": ["Against 15 barriers of small molecules on Ru, Rh, Ir and NiAl, derived from measurements (three are those of functionals that match molecular beams, one of them RPBE), the mean absolute error was 0.41 eV (46% of the mean size) in rev-vdW-DF2, 0.50 (55%) in r²SCAN+rVV10, 0.35 (39%) in optB88-vdW and 0.16 (18%) in RPBE. On average rev-vdW-DF2 put the 7 from the gas 0.56 eV (77%) too low, the 5 splittings on the surface 0.29 eV (31%) too low and the 3 recombinations 0.28 eV (22%) too high. In rev-vdW-DF2, 29 differences between them of over 0.2 eV (0.87 on average) were 58% off, and 86% had the right sign. So rev-vdW-DF2 missed our pass mark (0.2 eV and 25%, with differences under 50% off and 85% right in sign). RPBE met it. Trends between faces are barely tested. No measured case had a halogen, a precursor or a large ligand, or was on Mo or a silicide.", "In all 26 whole reactions that were checked against tabulated enthalpies (of metal halides, carbonyls and RuO₄), all four methods put the way from the gaseous precursor to the film too far uphill, by a mean 1.6 to 1.9 eV a molecule (47% to 57% of the mean size). Their spread doesn't show this error, and how it's shared among the steps is unknown.", "That check is of clean faces. Among spectators only two values were checked, water's binding among O on Ru and CO's barrier to burning among O on Rh (with 0.44 of a layer, against the measured 0.5), and the mean absolute error was 0.18 eV (20% of the mean size) in rev-vdW-DF2, 0.33 (37%) in r²SCAN+rVV10, 0.18 (21%) in optB88-vdW and 0.27 (30%) in RPBE. These are too few for a pass.", "A lower arrangement may exist. A fragment that is no step's reactant has seldom had such a start.", "Of 161 random states and tops on covered faces, a search twice as long from another seed found one lower by over 0.1 eV for 29 (18%), by 1.12 eV at most, and only a higher one for 25. It found one for 1 of the 2 that had none.", "In 14 random cases with no spin in the narrower cells, VASP's r²SCAN+rVV10 gave the saddles' heights over their two ends within 0.008 eV of this program's on average (1.0% of their mean size), and 0.04 eV at worst."], "outcome": "The top is a saddle that was converged on DFT's forces, with a negative curvature along its mode. DFT relaxations from its two sides gave the structures before and after it. Those could stop at 0.05 eV/Å, so either may be a shelf and no true minimum.", "top_above_the_reactants_eV": {"covered": {"rev-vdW-DF2": 1.21, "r²SCAN+rVV10": 1.33, "optB88-vdW": 1.08, "RPBE": 0.79, "range": "0.54 eV, 49% of their mean size (0.25 eV without RPBE)"}, "clean": {"r²SCAN+rVV10": 1.34, "optB88-vdW": 1.04, "RPBE": 0.51}}, "top_above_the_free_molecule_eV": {"covered": {"rev-vdW-DF2": -0.66, "r²SCAN+rVV10": -0.97, "optB88-vdW": -0.71, "RPBE": 1.26, "range": "2.23 eV, 248% of their mean size (0.31 eV without RPBE)", "signs": "differ, but only by RPBE's"}, "clean": {"r²SCAN+rVV10": -1.05, "optB88-vdW": -0.81, "RPBE": 0.9}}, "rise_of_the_top_from_the_clean_face_eV": {"r²SCAN+rVV10": 0.08, "optB88-vdW": 0.1, "RPBE": 0.36, "signs": "agree"}, "rates": {"about": "By transition-state theory, at kT/h over the highest in free energy of the top and the two sides, with no tunnelling, diffusion or count of equivalent paths. Where two fragments meet, a constant is per site, and is to be multiplied by both coverages. The adsorbate's atoms vibrate harmonically on a rigid slab, with imaginary modes and those under 50 cm⁻¹ raised to that, which understates the entropy of what is loosely bound. They leave out the layer's own vibrations and the entropy of its arrangements. The products apart have no energy here, so no rise to them is counted.", "°C": [200, 300, 400], "forward": {"rev-vdW-DF2_zero_point_change_to_the_top_eV": -0.15, "rev-vdW-DF2_prefactor_over_the_top_at_300_°C_per_s": "7.1e+12", "log10_rate_constant_per_s": {"rev-vdW-DF2": [1.5, 3.5, 4.9], "r²SCAN+rVV10": [0.2, 2.4, 4.0], "optB88-vdW": [2.8, 4.6, 5.9], "RPBE": [5.9, 7.2, 8.1], "range": [5.7, 4.8, 4.1], "range_without_RPBE": [2.6, 2.2, 1.9]}}, "from_the_gas": {"about": "Of an ideal gas that is trapped at every collision, and then either leaves or takes this step, on 15 sites a nm². It assumes a free way to where the path begins, which may be a ready hole in the layer, so the real chance may be orders of magnitude lower.", "collisions_per_site_and_s_at_10_Pa": [4800.0, 4300.0, 4000.0], "log10_chance_per_collision_if_the_way_in_is_free": {"rev-vdW-DF2": [0.0, 0.0, 0.0], "r²SCAN+rVV10": [0.0, 0.0, 0.0], "optB88-vdW": [0.0, 0.0, 0.0], "RPBE": [-17.1, -15.0, -13.4], "range": [17.1, 15.0, 13.4], "range_without_RPBE": [0.0, 0.0, 0.0]}}}, "in_rev-vdW-DF2": {"apart": {"Ru(PhEt)(chd)*": "C to 1 Ru (×5)", "H*": "H to 3 Ru"}, "along_the_path": {"before": {"eV_against_the_top_on_the_structures_mesh": -0.44, "parting_C26–H27_Å": 1.14, "bonded": "H to 1 Ru"}, "top": {"eV_against_the_top_on_the_structures_mesh": 0.0, "parting_C26–H27_Å": 1.58, "bonded": "C to 1 Ru; H to 1 Ru"}, "after": {"eV_against_the_top_on_the_structures_mesh": -0.39, "parting_C26–H27_Å": 2.4, "bonded": "C to 1 Ru; H to 3 Ru; H to 1 Ru"}}, "at_the_top": {"bonds_to_the_slab_Å": {"C26–Ru(s)": [2.3], "H27–Ru(s)": [1.72]}, "own_bonds_Å": {"C2–C6": 1.53, "Ru1–C9": 2.24, "C6–C9": 1.5, "Ru1–C10": 2.24, "C9–C10": 1.42, "Ru1–C12": 2.21, "C10–C12": 1.42, "Ru1–C14": 2.25, "C12–C14": 1.42, "Ru1–C16": 2.23, "C14–C16": 1.42, "Ru1–C18": 2.23, "C9–C18": 1.43, "C16–C18": 1.42, "Ru1–C20": 2.13, "Ru1–C22": 2.13, "C20–C22": 1.43, "Ru1–C24": 2.17, "C22–C24": 1.44, "C24–C26": 1.51, "C26–C29": 1.51, "C29–H31": 1.15, "Ru1–C32": 2.16, "C20–C32": 1.44, "C29–C32": 1.52}, "bader_charge_e": -0.03, "bader_charges_e": {"Ru1": 0.64, "C2": 0.02, "C6": 0.06, "C9": -0.06, "C10": -0.09, "C12": -0.07, "C14": -0.07, "C16": -0.08, "C18": -0.11, "C20": -0.11, "C22": -0.11, "C24": -0.11, "C26": -0.13, "C29": 0.04, "C32": -0.11}, "work_function_eV": {"the_layer_alone": 5.3, "with_it": 4.12}, "wavenumbers_cm-1": "873i 24 34 41 46 59 79 86 110 150 164 169 208 234 256 306 320 353 369 386 394 402 432 456 477 527 544 556 572 611 630 660 753 768 775 784 813 819 831 849 857 878 895 902 914 924 953 963 978 987 996 1002 1006 1044 1046 1061 1082 1109 1119 1127 1177 1184 1208 1221 1225 1283 1285 1297 1300 1345 1357 1377 1391 1394 1404 1424 1434 1436 1448 1474 1498 1621 2359 2832 2845 2918 2926 2961 2962 2990 3008 3018 3023 3031 3066 3072 3078 3084 3100", "to_the_nearest_spectators_Å": ["H7–H(l) 2.46", "H25–H(l) 2.47", "H28–H(l) 2.54"], "structure_Å": "Ru1 0.00 0.00 4.35; C2 0.17 -4.67 3.85; H3 -0.57 -4.65 3.03; H4 -0.35 -5.00 4.76; H5 0.93 -5.42 3.59; C6 0.81 -3.29 4.04; H7 1.33 -3.00 3.10; H8 1.58 -3.33 4.83; C9 -0.20 -2.23 4.37; C10 -0.38 -1.75 5.70; H11 0.27 -2.13 6.50; C12 -1.32 -0.72 5.98; H13 -1.40 -0.32 6.99; C14 -2.16 -0.21 4.95; H15 -2.88 0.58 5.16; C16 -2.00 -0.70 3.63; H17 -2.58 -0.27 2.81; C18 -1.03 -1.70 3.34; H19 -0.90 -2.05 2.31; C20 1.69 1.06 5.10; H21 2.02 0.96 6.14; C22 0.67 1.99 4.72; H23 0.18 2.64 5.45; C24 0.29 1.90 3.33; H25 -0.60 2.47 3.03; C26 1.41 1.85 2.32; H27 0.42 1.19 1.28; H28 1.87 2.86 2.24; C29 2.42 0.79 2.68; H30 3.46 1.17 2.60; H31 2.37 -0.11 1.97; C32 2.13 0.19 4.04; H33 2.76 -0.66 4.32; Ru(s) 1.26 2.02 0.04; H(l) 2.59 -3.43 1.04; H(l) -1.47 3.62 1.03; H(l) 3.96 3.64 1.03"}}, "notes": ["In RPBE the reactant lies above the free molecule at this structure, so barriers and rates from that state mean little there."], "doubts": ["The barrier to getting through the layer from the gas has no estimate here, and may be what limits this step."], "run_times": ["a search for a fragment's layers with the learned potential PET-MAD (138 atoms): 2,236 s on 16 vCPUs (AMD EPYC).", "anneals by molecular dynamics, and relaxations with a learned potential, and not DFT (108 atoms): 97 s on one shared H100.", "relaxations with a learned potential, and not DFT (108 atoms): 1 s on one shared H100.", "rev-vdW-DF2 relaxation of a slab in our DFT code, 5 runs (108 atoms): 61 to 190 s each on 16 vCPUs (AMD EPYC, Intel Xeon).", "rev-vdW-DF2 single point on a slab in our DFT code, with a search for lower electronic states, 4 runs (108 to 141 atoms): 52 to 1,831 s each on 16 vCPUs (AMD EPYC, Intel Xeon).", "a search for a fragment's poses with the learned potential PET-MAD (133 atoms): 677 s on 16 vCPUs (AMD EPYC).", "a search for a step's saddles with the learned potential PET-MAD, 2 runs (133 to 141 atoms): 2,397 to 3,815 s each on 16 vCPUs (AMD EPYC, Intel Xeon).", "a search for a fragment's poses among spectators with the learned potential PET-MAD (141 atoms): 427 s on 16 vCPUs (AMD EPYC).", "rev-vdW-DF2 search for a saddle and its ends in our DFT code, with the learned potential PET-MAD choosing the steps (141 atoms): 2,116 s on 16 vCPUs (AMD EPYC).", "r²SCAN+rVV10 single point on a slab in our DFT code, with a search for lower electronic states, 2 runs (108 to 141 atoms): 416 to 925 s each on 16 vCPUs (AMD EPYC, Intel Xeon).", "optB88-vdW single point on a slab in our DFT code, with a search for lower electronic states, 2 runs (108 to 141 atoms): 87 to 298 s each on 16 vCPUs (AMD EPYC, Intel Xeon).", "RPBE single point on a slab in our DFT code, with a search for lower electronic states, 2 runs (108 to 141 atoms): 66 to 380 s each on 16 vCPUs (AMD EPYC, Intel Xeon).", "rev-vdW-DF2 force constants of an adsorbate by finite differences in our DFT code, 6 runs (141 atoms): 1,354 to 3,366 s each on 16 vCPUs (AMD EPYC, Intel Xeon)."]}